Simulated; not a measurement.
{"formula": "Pd2SnGe", "space_group": "Pmc2_1", "property": "plasma frequency and Fermi velocity", "method": {"name": "r²SCAN", "program": "The DFT code and BoltzTraP2 26.3.1", "known_error": "In our tests on 28 metals, its plasma frequencies missed the measured ones by 13% in the median and were mostly too high, most of all in the magnets Fe and FeSn, at 1.7 and 2.6 times the measured."}, "notes": ["BoltzTraP2 interpolated the bands from 594 irreducible k-points. The sums over the Fermi surface are at 300 K, without spin–orbit coupling. The plasma frequency is Drude's, unscreened. All electrons are taken to have one mean free path λ, which isn't calculated. Correlations that make electrons heavier are left out."], "structure": {"cell": {"a": 3.714, "b": 6.479, "c": 5.954}, "sites": [["Pd", "2a", 0, 0.0508, 0], ["Pd", "2b", 0.5, 0.4236, 0.0015], ["Sn", "2a", 0, 0.3342, 0.3226], ["Ge", "2b", 0.5, 0.1592, 0.7004]], "relaxed_in": "r²SCAN", "starting_structure": "a calculated one from the Open Quantum Materials Database"}, "values": {"plasma_frequency_eV": 4.93, "rms_fermi_velocity_1e5_m_per_s": 7.92, "resistivity_times_mean_free_path_1e-16_ohm_m2": 16.7, "lowest_plasma_frequency_eV": 4.11, "highest_plasma_frequency_eV": 5.31, "resistivity_times_mean_free_path_along_best_axis_1e-16_ohm_m2": 13.9, "resistivity_times_mean_free_path_along_worst_axis_1e-16_ohm_m2": 23.3}, "ground_state": {"method": "r²SCAN", "program": "dft", "energy_above_hull_meV_per_atom": 31, "magnetic_order": "none"}, "notes_on_the_results": {"notes": ["The plasma frequency is 5.31 eV along c, 5.28 along a and 4.11 along b, with a root mean square of 4.93. On their own k-mesh, these sums have 0.27 states per eV and atom at the Fermi level.", "The resistivity times λ is 13.9 × 10⁻¹⁶ Ω m² along c, 15.4 along a and 23.3 along b, with a harmonic mean of 16.7.", "The remaining notes are on the crystal's structure and ground state.", "Another structure of this formula, one from Alexandria in space group P2_1/c, lies 25 meV per atom below the crystal."]}, "run_times": {"this_property": ["r²SCAN single point with band energies (8 atoms, 320 k-points, bands at 105 k-points): 54 s on 4 vCPUs (Intel Xeon).", "r²SCAN single point with band energies, 4 runs (8 atoms, 320 k-points): from 18 s (bands at 252 k-points) to 38 s (bands at 320 k-points) on 16 vCPUs (Intel Xeon), summing to 1.7 min.", "BoltzTraP2, band interpolation and Boltzmann transport, 3 runs (8 atoms): from 7 s (4 bands, 105 irreducible k-points) to 15 s (5 bands, 594 irreducible k-points) on 4 vCPUs (AMD EPYC), summing to 29 s.", "Together these used 32 vCPU-minutes."]}}